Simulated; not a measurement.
{"formula": "KSrB5O9", "space_group": "P2_1/c", "property": "band gap under pressure", "method": {"name": "r²SCAN, from cells of slightly less and more volume with the shape and atoms relaxed, at 0 K", "program": "dft", "known_error": "In our tests of r²SCAN on nine mostly stiff crystals without moments, the gap's dE/d ln V was on average 1.0 eV from the measured one and its dE/dP 7 meV per GPa, though a soft crystal's error per GPa can be many times that."}, "notes": ["The remaining notes are on the crystal's structure and ground state.", "The gap in r²SCAN is typically 20 to 30% too narrow, by our tests."], "values": {"gap_slope_with_pressure_meV_per_GPa": 142, "gap_slope_with_log_volume_eV": -6.36, "least_direct_gap_slope_with_log_volume_eV": -6.68, "hydrostatic_bulk_modulus_GPa": 44.8}, "structure": {"cell": {"a": 6.677, "b": 7.956, "c": 14.246, "beta": 93.11}, "sites": [["K", "4e", 0.0004, 0.1538, 0.399], ["Sr", "4e", 0.4221, 0.5155, 0.739], ["B", "4e", 0.0356, 0.2161, 0.6724], ["B", "4e", 0.1177, 0.5057, 0.3067], ["B", "4e", 0.3086, 0.723, 0.3966], ["B", "4e", 0.331, 0.1952, 0.5644], ["B", "4e", 0.4388, 0.713, 0.062], ["O", "4e", 0.055, 0.0998, 0.1962], ["O", "4e", 0.1372, 0.1774, 0.5857], ["O", "4e", 0.1414, 0.1326, 0.7525], ["O", "4e", 0.1725, 0.6671, 0.8412], ["O", "4e", 0.2802, 0.548, 0.3644], ["O", "4e", 0.2915, 0.7355, 0.497], ["O", "4e", 0.373, 0.1709, 0.4718], ["O", "4e", 0.4086, 0.7016, 0.1537], ["O", "4e", 0.4807, 0.2351, 0.6304]], "relaxed_in": "r²SCAN", "starting_structure": "a measured one from the Crystallography Open Database"}, "ground_state": {"method": "r²SCAN", "program": "dft", "energy_above_hull_meV_per_atom": 0, "band_gap_eV": 5.78, "magnetic_order": "none"}, "notes_on_the_results": {"notes": ["With 2% less and more volume (steps of 0.02 in ln V), and the shape and atoms relaxed, the pressure changes by +0.91 and −0.88 GPa, which is a bulk modulus of 44.8 GPa. Each 1% of volume changes a by 0.14%, b by 0.57% and c by 0.29%, and the angles too.", "The r²SCAN gap changes by +132 meV when squeezed and by −122 meV when stretched, so dE/d ln V is −6.36 eV and dE/dP is 142.0 meV per GPa.", "The least direct gap changes by +139 meV when squeezed and by −128 meV when stretched, so its dE/d ln V is −6.68 eV and its dE/dP is 149.2 meV per GPa."]}, "run_times": {"this_property": ["r²SCAN relaxation in a fixed cell, 7 runs (64 atoms, 60 k-points): from 34 s (4 steps) to 2.4 min (6 steps) on 16 vCPUs, summing to 8.4 min.", "r²SCAN single point with band energies, 3 runs (64 atoms, 18 k-points): from 17 s (bands at 37 k-points) to 37 s (bands at 35 k-points) on 16 vCPUs, summing to 71 s.", "Together these used 2.6 vCPU-hours."]}}